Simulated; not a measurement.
{"property": "XPS core-level shifts at a defect", "host": "hafnon, HfSiO₄", "formula": "HfSiO4", "space_group": "I4_1/amd", "defect": "F on a site of O", "symbol": "F_O(+1)", "charge": 1, "series": ["Core-level shifts of the host's atoms around a guest on a site of O in hafnon, HfSiO₄"], "method": "Every value is calculated by DFT, and not measured, in the plane-wave PAW program VASP 6.6.1. The cell has 180 sites, on a lattice from r²SCAN in our DFT code, with one mean-value k-point, a cutoff of 410 eV and the PAW files F, Hf_sv_GW, O and Si_GW. The start is the lowest state of this charge in an earlier search of many sites, shapes and spins, in r²SCAN and HSE06. Its relaxation is in the meta-GGA r²SCAN, as a closed shell. That state's bonds, charges and core levels are used to choose at most three atoms, within 5.5 Å of the defect. On that structure, r²SCAN, the screened hybrid HSE06 and the GGA PBEsol give each one's binding energy as the difference of two total energies (ΔSCF), without and with a whole core hole. Its electron leaves the cell, the valence electrons relax, and the atoms and the other core electrons are held. The hole has no spin, and there is no spin–orbit coupling. Such an energy holds a constant of the PAW file, so only its shift is given, from a reference in the same supercell. Our own code aligns each cell with the perfect one by its far atoms' core levels, and takes out the potential of a charged defect's images, as Kumagai and Oba's point charges (Phys. Rev. B 89, 195205) in the crystal's calculated static permittivity. Bader charges are from critic2, with the smooth valence density summed in the whole density's basins, so they can differ from all-electron ones. The warm-ups start from neutral atoms' density, which in a charged cell draws a harmless warning from VASP's mixer (BRMIX).", "definitions": "A positive shift is to a higher binding energy. It's that between two peaks of one sample, with one Fermi level, in the limit of few defects. A defect that moves the Fermi level also moves all the peaks together, which isn't counted. A charged defect's own potential is counted, with no screening by free carriers or by a nearby defect of the other sign. The initial-state part is from the Kohn–Sham core level in the ground state, and the screening part is the rest, which is negative where the electrons screen the hole better than at the reference. The final state is the one that an SCF with a closed shell reached, and there are no satellites, widths or intensities. Few atoms lie beside a dilute defect, so a shift doesn't show that its peak could be seen. A small v is a vacancy.", "lab_check": "This method missed its lab check, whose mark was a mean miss of 25%. On 36 shifts of a host's atom with one or two known bonds changed, r²SCAN's mean miss was 0.63 eV, or 56% of the measured shifts' mean size (59% in HSE06 and 52% in PBEsol). Of the 34 that were measured at 0.3 eV or more, it gave 33 the right sign and 1 almost no shift, but it gave the smaller shift of Si–H in silicon the wrong sign. All are lines of O, C, Si, Ge or As, so no metal's line was checked, and none was measured at a lone defect in a bulk crystal. They are of the same bond at a surface, at an interface or in a film, where its strain, screening and charge differ. Our shift was too large in 13 of the 14 where our defect was charged (mostly O–H), and too small in 15 of the 22 where it was neutral. On 6 shifts between two forms of a guest, mostly in heavily doped or implanted samples, r²SCAN's mean miss was 2.55 eV (89%), with every sign right. Most of that miss is from two shifts in SiO₂ between forms of opposite charge, which it made about 2.5 times too large.", "known_error": "In our tests in r²SCAN, a cell about twice as large moved 35 shifts at 16 charged defects by a mean 0.02 eV (1.5% of their mean size) and at most 0.08, and 12 shifts at 6 neutral ones by a mean 0.04 eV (6%) and at most 0.15, at a deep defect in silicon. A cutoff of 600 eV with harder PAW files for the light elements moved 20 shifts by a mean 0.01 eV (0.7%). Like atoms' core levels in the perfect cells differ by up to 0.04 eV, and mostly by under 0.01, so a shift of under 0.1 eV means little. Searching 61 defects again, with three times the random moves, found a lower state at 7 of their 183 stable charges (4%).", "notes": ["F's own line isn't given, as this defect is the reference for F's other forms in this crystal.", "In our tests on a few gas molecules, this PAW file for Hf, with its frozen core, made Hf 4f shifts from the HfO₂ molecule's line about 0.3 eV (19%) larger than all-electron ΔSCF's in PySCF.", "In our tests on a few gas molecules, the frozen core of this PAW file for Si made Si 2p shifts about 10% larger than all-electron ΔSCF's in PySCF with bonds to F or Cl, and about 20% with bonds to O."], "lines": [{"line": "Hf 4f", "atom": "Hf3", "which": "the Hf whose bonds the defect changes most, or one of several such, which is on or near a site of its own, 2.3 Å from the nearest part of the defect", "neighbours_in_r²SCAN": "7 O at 2.03 to 2.29 Å and 1 F at 2.28 Å", "Bader_charge_in_r²SCAN_e": 2.73, "against": "the line of Hf in the perfect crystal", "shift_eV": {"r²SCAN": 0.58, "HSE06": 0.6, "PBEsol": 0.57}, "agreement_between_methods": "The three methods agree on the sign. They span 0.03 eV, or 5% of their mean size.", "parts_in_r²SCAN_eV": {"initial_state": 0.58, "screening": 0.0}, "alignment_and_images_included_in_r²SCAN_eV": 0.27, "reference_sites_in_r²SCAN": [{"neighbours": "8 O at 2.12 to 2.26 Å", "Bader_charge_e": 2.74}]}, {"line": "O 1s", "atom": "O4", "which": "of the O at and around the defect, the one with the largest initial-state shift, which is on or near a site of its own, 2.4 Å from the nearest part of the defect", "neighbours_in_r²SCAN": "1 Si at 1.59 Å and 2 Hf at 2.17 to 2.26 Å", "Bader_charge_in_r²SCAN_e": -1.49, "against": "the line of O in the perfect crystal", "shift_eV": {"r²SCAN": 0.87, "HSE06": 0.89, "PBEsol": 0.83}, "agreement_between_methods": "The three methods agree on the sign. They span 0.06 eV, or 7% of their mean size.", "parts_in_r²SCAN_eV": {"initial_state": 0.75, "screening": 0.12}, "alignment_and_images_included_in_r²SCAN_eV": 0.27, "reference_sites_in_r²SCAN": [{"neighbours": "1 Si at 1.62 Å and 2 Hf at 2.12 to 2.26 Å", "Bader_charge_e": -1.48}]}, {"line": "Si 2p", "atom": "Si2", "which": "the Si whose bonds the defect changes most, or one of several such, which is on or near a site of its own, 1.7 Å from the nearest part of the defect", "neighbours_in_r²SCAN": "3 O at 1.59 Å and 1 F at 1.68 Å", "Bader_charge_in_r²SCAN_e": 3.19, "against": "the line of Si in the perfect crystal", "shift_eV": {"r²SCAN": 1.31, "HSE06": 1.33, "PBEsol": 1.23}, "agreement_between_methods": "The three methods agree on the sign. They span 0.10 eV, or 8% of their mean size.", "parts_in_r²SCAN_eV": {"initial_state": 1.18, "screening": 0.13}, "alignment_and_images_included_in_r²SCAN_eV": 0.27, "reference_sites_in_r²SCAN": [{"neighbours": "4 O at 1.62 Å", "Bader_charge_e": 3.19}]}], "structure_in_r²SCAN": {"shape": "One F lies on a 3-fold site of O, with 1 Si at 1.68 Å and 2 Hf at 2.28 to 2.52 Å.", "largest_force_eV_per_Å": 0.03, "triplet_above_the_closed_shell_at_this_structure_and_k_point_eV": 6.07, "nearest_and_most_shifted_atoms": {"columns": "atom, x, y and z (Å from the defect's middle), Bader charge (e), and initial-state shift (eV; Hf 4f, O 1s and Si 2p) from its own site in the perfect crystal, or for one of the defect's own atoms from its reference", "rows": ["F1 0.000 0.000 0.000 -0.86 –", "Si2 0.000 -1.355 -0.996 +3.19 +1.18", "Hf3 0.000 2.209 0.565 +2.73 +0.58", "O4 0.001 -2.402 0.207 -1.49 +0.75", "Hf5 0.001 -1.286 2.173 +2.74 +0.51", "O6 0.000 0.843 2.401 -1.49 +0.44", "O7 1.228 -1.247 -2.002 -1.49 +0.57", "O8 -1.228 -1.248 -2.003 -1.49 +0.57", "O9 -1.204 2.074 -1.317 -1.48 +0.37", "O10 1.205 2.076 -1.317 -1.48 +0.37", "O11 -2.033 -1.192 1.634 -1.48 +0.38", "O12 2.034 -1.190 1.634 -1.48 +0.38", "O13 -2.062 2.071 0.986 -1.48 +0.33", "O14 2.062 2.073 0.984 -1.48 +0.33", "Si15 0.000 2.071 -2.414 +3.19 +0.30", "O16 3.274 -0.002 -0.507 -1.48 +0.26", "O17 0.004 4.195 0.165 -1.46 +0.58", "O18 -1.209 -1.235 3.990 -1.47 +0.46"]}, "primitive_cell_Å": ["3.2906 3.2906 2.9854", "-3.2906 -3.2906 2.9854", "3.2906 -3.2906 -2.9854"], "supercell_matrix": [[3, 1, 1], [-1, 0, 2], [-2, -3, -2]], "nearest_image_Å": 13.7}, "run_times": ["r²SCAN relaxation in VASP, with core levels and a triplet's single point (180 atoms): 2,757 s on 16 vCPUs (AMD EPYC).", "r²SCAN relaxation of the perfect cell in VASP, with core levels (180 atoms): 632 s on 16 vCPUs (AMD EPYC).", "r²SCAN single point in VASP, and its Bader charges in critic2, 2 runs (180 atoms): 324 to 389 s each on 16 vCPUs (AMD EPYC, Intel Xeon).", "r²SCAN single points without a core hole and with each, in VASP, from a semilocal warm-up, 4 runs (180 atoms): 908 to 1,181 s each on 16 vCPUs (AMD EPYC, Intel Xeon).", "HSE06 single point without a core hole, in VASP, from a semilocal warm-up, 2 runs (180 atoms): 2,111 to 2,858 s each on 16 vCPUs (AMD EPYC).", "HSE06 single point with a core hole, in VASP, from a semilocal warm-up, 6 runs (180 atoms): 1,859 to 3,249 s each on 16 vCPUs (AMD EPYC).", "PBEsol single points without a core hole and with each, in VASP, from a semilocal warm-up, 4 runs (180 atoms): 298 to 1,029 s each on 16 vCPUs (AMD EPYC).", "PBEsol single point without a core hole, in VASP, from a semilocal warm-up (180 atoms): 259 s on 16 vCPUs (AMD EPYC)."]}